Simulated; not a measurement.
{"material": "Er₃Si₅ on ZnSe(001)", "family": "semiconductors under one contact", "design": {"semiconductor": "ZnSe", "face": "(001)", "contact": "Er3Si5"}, "name": "Er₃Si₅ on ZnSe(001)", "semiconductor": "ZnSe", "semiconductor_face": "(001)", "contact": "Er3Si5", "contact_structure": "AlB₂ type with ordered vacancies", "contact_space_group": "P-62m", "spin": "none, so any magnetic order is left out", "terminating_element": null, "segregated_element": null, "method": "Periodic cells of alternating semiconductor and contact, each with two interfaces and its own orientation of the contact, which takes the strain. The learned potential PET-MAD chose each cell's endings and arrangement. Our DFT code then relaxed all but the semiconductor's middle in r²SCAN (PAW, 480 eV). A barrier joins r²SCAN's Fermi level to the bulk's HSE06 band edges through the electrostatic potential in that middle, with spin–orbit coupling in the valence edge. It and the interface energy are means of the cell's two interfaces. The interface energy is against the bulk semiconductor and the strained contact, whose strain energy is the learned potential's, at the chemical potentials given, which are in the middle of any range that is left free, and against the pure element for any added atoms. That with no reservoir has each cell at the potentials that favour it least, of those that the two crystals allow. A relaxation has settled once its forces are under 0.12 eV/Å and the next step promises under 0.03 eV, or once they are under 0.35 eV/Å and two steps have gained under 0.03 eV.", "check_against_measurements": {"summary": "The calculated electron barriers were compared with 84 published values, for cleanly laid metals and a few silicides on 16 semiconductors, and their difference between two semiconductors under one contact was 0.42 eV off (root mean square), or 0.38 eV without two partly finished cases. Diamond, SiC, GaN and ZnO were then set aside, as their barriers had been 0.6 to 1.2 eV off in separate checks of changing the contact, and on the other eleven it was 0.30 eV off, against 0.58 eV for predicting none, with barriers that were 0.16 eV too low on average, and nearly 0.4 eV on ZnS, ZnTe and CdTe. The difference between two contacts on one III–V crystal was worse than predicting none, and so was that between two nitrides or other such compounds on Si or Ge. On Ge, counting a later comparison, six of the seven contacts that were calculated under 0.35 eV measure 0.49 to 0.60. The ordered alloys, InAs, GaSb, AlSb, AlP, BP, BAs, BeTe, CdSe, the polar faces of CdS, compound contacts on any of these but Si and Ge, hole barriers, interface energies and the effect of changing the face are unchecked.", "properties": {"electron barrier": {"bar": "missed, with an error in a change of 0.42 eV, against a bar of 0.40 and 1.50 for predicting no change, once two partly finished cases are counted", "least_change_taken_as_resolved": "0.45 eV"}}, "failed": {"a barrier's change between two contacts on one III–V crystal": "an error in a change of 0.22 eV, against a bar of 0.40 and 0.17 for predicting no change", "a barrier's change between two nitrides or other such compounds on Si or Ge": "an error in a change of 0.36 eV, against a bar of 0.40 and 0.26 for predicting no change"}}, "known_limit": "Where our DFT code holds a lanthanide's 4f shell in the core, it uses pslibrary's PAW files with an added f projector. That projector was set by agreement with VASP, so a repeat in VASP isn't wholly independent.", "notes": ["the 4f electrons of Er are held in the core, as for a trivalent atom", "every interface is clean and at 0 K; the search lets the outer 3 to 4 Å of each crystal mix, which for a reactive metal can take up most or all of the contact, as that may be only 11 Å thick", "the search is short and can miss the lowest arrangement, and the barriers have no image lowering or band bending", "the k-mesh is shifted to leave out the zone's centre, so states at a band's very edge aren't sampled; a negative barrier means that the Fermi level lies in the band, and its size is rough", "VASP supplied the band edges' small steps from the k-mesh to the true extrema, and the spin–orbit shift", "the learned potential was given Y in place of Er"], "caution": "Some of these results are doubtful; see the notes after them.", "electron_barrier_eV": 1.03, "hole_barrier_eV": 1.26, "hse06_band_gap_eV": 2.29, "interface_energy_J_per_m2": -0.72, "interface_energy_with_no_reservoir_J_per_m2": 0.14, "values_are": "means over the cells", "cells_without_a_result": 0, "barrier_standard_error_eV": 0.11, "barrier_standard_error_is": "from the difference between a cell's two interfaces", "chemical_potentials_against_the_elements_eV": {"Zn": -0.85, "Se": -0.85, "Er": -0.93, "Si": -0.56}, "cells": [{"contact_face": "(11-20)", "contact_strains_percent": [6.4, -2.7], "area_angstrom2": 96.3, "formula": "Er30Se55Si41Zn48", "electron_barrier_eV": 0.98, "hole_barrier_eV": 1.31, "interface_energy_J_per_m2": -0.75, "rough_electron_barriers_at_the_semiconductors_upper_and_lower_faces_from_the_field_in_its_middle_eV": [1.09, 0.88], "k_mesh": [4, 2, 1], "largest_force_eV_per_angstrom": 0.084, "relaxation_settled": true, "thickest_mixed_layer_angstrom": 0.9, "contact_atoms": 71, "contact_atoms_over_3.6_angstrom_from_the_semiconductors": 48, "structure_from_the_learned_potential": {"lattice_angstrom": [[0.0, 8.015, 0.0], [-12.022, 0.0, 0.0], [1.991, 2.008, 40.355]], "species": ["Si", "Si", "Si", "Si", "Si", "Si", "Si", "Si", "Si", "Si", "Si", "Er", "Er", "Er", "Er", "Er", "Er", "Se", "Se", "Se", "Se", "Se", "Se", "Zn", "Zn", "Zn", "Zn", "Zn", "Zn", "Se", "Se", "Se", "Se", "Se", "Se", "Zn", "Zn", "Zn", "Zn", "Zn", "Zn", "Se", "Se", "Se", "Se", "Se", "Se", "Zn", "Zn", "Zn", "Zn", "Zn", "Zn", "Se", "Se", "Se", "Se", "Se", "Se", "Zn", "Zn", "Zn", "Zn", "Zn", "Zn", "Se", "Se", "Se", "Se", "Se", "Se", "Zn", "Zn", "Zn", "Zn", "Zn", "Zn", "Se", "Se", "Se", "Se", "Se", "Se", "Zn", "Zn", "Zn", "Zn", "Zn", "Zn", "Se", "Se", "Se", "Se", "Se", "Se", "Zn", "Zn", "Zn", "Zn", "Zn", "Zn", "Se", "Se", "Se", "Se", "Se", "Se", "Zn", "Zn", "Zn", "Zn", "Zn", "Zn", "Se", "Se", "Se", "Se", "Se", "Se", "Er", "Er", "Er", "Er", "Er", "Er", "Se", "Si", "Si", "Si", "Si", "Si", "Si", "Si", "Si", "Si", "Si", "Er", "Er", "Er", "Er", "Er", "Er", "Si", "Si", "Si", "Si", "Si", "Si", "Si", "Si", "Si", "Si", "Er", "Er", "Er", "Er", "Er", "Er", "Si", "Si", "Si", "Si", "Si", "Si", "Si", "Si", "Si", "Si", "Er", "Er", "Er", "Er", "Er", "Er"], "cartesian_positions_angstrom": [[-8.012, 6.008, -15.813], [-8.006, 2.0, -15.843], [-4.025, 1.998, -15.572], [-11.998, 1.998, -15.568], [-3.92, 6.006, -15.518], [-0.068, 6.006, -15.506], [-9.966, 6.006, -14.397], [-6.046, 6.008, -14.411], [-9.943, 1.999, -14.382], [-6.073, 2.0, -14.386], [-1.999, 2.0, -14.287], [-8.006, 8.004, -13.419], [-8.006, 4.013, -13.419], [-4.128, 0.018, -13.352], [-11.884, 3.98, -13.347], [-4.129, 3.984, -13.352], [-11.887, 0.018, -13.347], [-8.012, 2.005, -11.367], [-8.012, 6.012, -11.364], [-0.071, 6.008, -11.366], [-3.942, 6.01, -11.366], [-12.018, 2.002, -11.307], [-4.006, 2.003, -11.312], [-10.026, 6.013, -9.955], [-6.003, 6.013, -9.951], [-9.994, 2.006, -9.914], [-6.028, 2.006, -9.916], [-2.003, 2.006, -9.901], [-2.007, 6.012, -9.859], [-10.016, 4.02, -8.52], [-10.016, 8.004, -8.52], [-6.008, 8.006, -8.519], [-6.008, 4.019, -8.519], [-2.002, 4.002, -8.483], [-2.002, 0.007, -8.484], [-8.012, 8.008, -7.092], [-8.012, 4.016, -7.092], [-12.008, 0.001, -7.08], [-12.008, 4.008, -7.08], [-4.016, 0.001, -7.079], [-4.016, 4.008, -7.079], [-8.014, 6.011, -5.671], [-8.015, 2.004, -5.682], [-4.009, 6.012, -5.669], [-4.011, 2.004, -5.67], [-12.02, 6.011, -5.669], [-12.019, 2.004, -5.67], [-6.011, 2.004, -4.25], [-6.011, 6.011, -4.25], [-2.004, 2.004, -4.25], [-2.004, 6.011, -4.25], [-10.018, 2.004, -4.25], [-10.018, 6.011, -4.25], [-6.011, 4.007, -2.834], [-6.011, 8.014, -2.834], [-2.004, 4.007, -2.834], [-2.004, 8.014, -2.834], [-10.018, 4.007, -2.834], [-10.018, 8.014, -2.834], [-4.007, 8.014, -1.417], [-4.007, 4.007, -1.417], [0.0, 8.014, -1.417], [0.0, 4.007, -1.417], [-8.014, 8.014, -1.417], [-8.014, 4.007, -1.417], [-4.007, 2.004, 0.0], [-4.007, 6.011, 0.0], [0.0, 2.004, 0.0], [-12.022, 6.011, 0.0], [-8.014, 2.004, 0.0], [-8.014, 6.011, 0.0], [-2.004, 6.011, 1.417], [-2.004, 2.004, 1.417], [-10.018, 6.011, 1.417], [-10.018, 2.004, 1.417], [-6.011, 6.011, 1.417], [-6.011, 2.004, 1.417], [-2.004, 8.014, 2.834], [-2.004, 4.007, 2.834], [-10.018, 8.014, 2.834], [-10.018, 4.007, 2.834], [-6.011, 8.014, 2.834], [-6.011, 4.007, 2.834], [0.0, 4.007, 4.25], [0.0, 8.014, 4.25], [-8.014, 4.007, 4.25], [-8.014, 8.014, 4.25], [-4.007, 4.007, 4.25], [-4.007, 8.014, 4.25], [0.004, 6.013, 5.67], [0.005, 2.001, 5.669], [-8.019, 6.013, 5.667], [-8.019, 2.001, 5.667], [-4.007, 6.013, 5.67], [-4.007, 2.001, 5.67], [-10.016, 2.001, 7.09], [-10.017, 6.012, 7.091], [-6.016, 6.023, 7.08], [-6.016, 1.992, 7.08], [-1.998, 6.02, 7.082], [-1.998, 1.994, 7.082], [-10.013, 4.006, 8.513], [-6.037, 4.007, 8.476], [-10.013, -0.001, 8.519], [-1.982, 4.006, 8.482], [-6.01, 0.0, 8.518], [-2.007, -0.001, 8.518], [-12.021, 4.004, 9.92], [-12.023, -0.004, 9.922], [-8.006, 4.005, 9.928], [-4.009, -0.0, 9.951], [-8.008, -0.002, 9.934], [-4.014, 4.006, 9.841], [-12.011, 6.006, 11.353], [-12.013, 2.001, 11.354], [-8.012, 6.004, 11.367], [-8.011, 2.005, 11.368], [-4.019, 5.95, 11.297], [-4.021, 2.063, 11.298], [-1.998, 2.007, 13.381], [-1.996, 6.008, 13.381], [-10.012, 5.989, 13.43], [-10.013, 2.028, 13.429], [-6.013, 6.027, 13.41], [-6.013, 1.992, 13.414], [-3.93, -0.001, 13.839], [-12.055, -0.003, 14.496], [-8.08, -0.002, 14.46], [0.003, 4.005, 14.462], [-4.074, 4.007, 14.526], [-7.95, 4.006, 14.58], [-6.096, 0.002, 15.739], [-2.046, 4.009, 15.691], [-9.977, 4.009, 15.711], [-10.059, 0.002, 15.777], [-1.888, 0.002, 16.003], [0.008, 2.058, 16.804], [0.008, 5.957, 16.802], [-8.063, 1.994, 16.849], [-8.062, 6.022, 16.85], [-4.001, 1.968, 16.785], [-3.999, 6.049, 16.783], [-6.016, 4.008, 17.702], [-6.048, -0.0, 18.062], [-1.892, 4.007, 18.059], [-1.264, -0.003, 18.395], [-10.165, 4.008, 18.092], [-10.387, -0.001, 18.162], [-4.05, 4.011, 19.075], [-3.816, 0.002, 19.02], [-7.994, 4.01, 19.104], [-8.152, 0.003, 19.113], [-6.016, 2.003, 20.174], [-6.016, 6.014, 20.176], [-2.065, 2.035, 20.267], [-2.067, 5.981, 20.27], [-9.986, 2.02, 20.278], [-9.984, 5.997, 20.279], [-0.01, 4.009, 21.172], [-0.015, 0.001, 21.082], [-7.796, 4.006, 21.493], [-7.874, -0.001, 21.458], [-4.246, 4.008, 21.478], [-4.156, 0.0, 21.398], [-10.024, 4.012, 22.451], [-10.06, 0.003, 22.482], [-2.019, 4.009, 22.45], [-1.988, 0.002, 22.461], [-0.008, 2.016, 23.617], [-0.009, 6.002, 23.621], [-8.051, 1.992, 23.636], [-8.051, 6.024, 23.636], [-3.989, 1.988, 23.618], [-3.989, 6.03, 23.619]]}, "structure_relaxed_in_r2scan": {"lattice_angstrom": [[0.0, 8.015, 0.0], [-12.022, 0.0, 0.0], [1.944, 2.009, 40.068]], "species": ["Si", "Si", "Si", "Si", "Si", "Si", "Si", "Si", "Si", "Si", "Si", "Er", "Er", "Er", "Er", "Er", "Er", "Se", "Se", "Se", "Se", "Se", "Se", "Zn", "Zn", "Zn", "Zn", "Zn", "Zn", "Se", "Se", "Se", "Se", "Se", "Se", "Zn", "Zn", "Zn", "Zn", "Zn", "Zn", "Se", "Se", "Se", "Se", "Se", "Se", "Zn", "Zn", "Zn", "Zn", "Zn", "Zn", "Se", "Se", "Se", "Se", "Se", "Se", "Zn", "Zn", "Zn", "Zn", "Zn", "Zn", "Se", "Se", "Se", "Se", "Se", "Se", "Zn", "Zn", "Zn", "Zn", "Zn", "Zn", "Se", "Se", "Se", "Se", "Se", "Se", "Zn", "Zn", "Zn", "Zn", "Zn", "Zn", "Se", "Se", "Se", "Se", "Se", "Se", "Zn", "Zn", "Zn", "Zn", "Zn", "Zn", "Se", "Se", "Se", "Se", "Se", "Se", "Zn", "Zn", "Zn", "Zn", "Zn", "Zn", "Se", "Se", "Se", "Se", "Se", "Se", "Er", "Er", "Er", "Er", "Er", "Er", "Se", "Si", "Si", "Si", "Si", "Si", "Si", "Si", "Si", "Si", "Si", "Er", "Er", "Er", "Er", "Er", "Er", "Si", "Si", "Si", "Si", "Si", "Si", "Si", "Si", "Si", "Si", "Er", "Er", "Er", "Er", "Er", "Er", "Si", "Si", "Si", "Si", "Si", "Si", "Si", "Si", "Si", "Si", "Er", "Er", "Er", "Er", "Er", "Er"], "cartesian_positions_angstrom": [[-8.017, 6.01, -15.857], [-8.014, 2.003, -15.771], [-4.037, 2.003, -15.524], [-11.997, 2.003, -15.522], [-3.927, 6.01, -15.457], [-0.081, 6.01, -15.442], [-9.935, 6.01, -14.376], [-6.091, 6.01, -14.386], [-9.929, 2.003, -14.358], [-6.102, 2.003, -14.359], [-2.01, 2.003, -14.272], [-8.012, 8.003, -13.401], [-8.012, 4.017, -13.401], [-4.121, 0.071, -13.351], [-11.904, 3.938, -13.346], [-4.121, 3.935, -13.351], [-11.904, 0.067, -13.346], [-8.015, 2.003, -11.353], [-8.012, 6.01, -11.354], [-0.055, 6.01, -11.404], [-3.951, 6.01, -11.41], [-12.016, 2.003, -11.29], [-4.02, 2.003, -11.29], [-10.036, 6.01, -9.959], [-5.988, 6.01, -9.96], [-9.993, 2.003, -9.9], [-6.039, 2.003, -9.899], [-2.007, 2.003, -9.888], [-2.005, 6.01, -9.904], [-10.022, 4.023, -8.513], [-10.022, 7.998, -8.513], [-6.007, 7.998, -8.513], [-6.007, 4.023, -8.513], [-2.004, 4.013, -8.491], [-2.004, -0.007, -8.491], [-8.014, 8.003, -7.093], [-8.014, 4.019, -7.093], [-12.016, -0.002, -7.082], [-12.016, 4.009, -7.082], [-4.013, -0.003, -7.081], [-4.013, 4.009, -7.081], [-8.015, 6.011, -5.667], [-8.014, 2.003, -5.685], [-4.008, 6.011, -5.666], [-4.009, 2.003, -5.672], [-12.02, 6.011, -5.667], [-12.02, 2.003, -5.672], [-6.011, 2.004, -4.25], [-6.011, 6.011, -4.25], [-2.004, 2.004, -4.25], [-2.004, 6.011, -4.25], [-10.018, 2.004, -4.25], [-10.018, 6.011, -4.25], [-6.011, 4.007, -2.834], [-6.011, 8.014, -2.834], [-2.004, 4.007, -2.834], [-2.004, 8.014, -2.834], [-10.018, 4.007, -2.834], [-10.018, 8.014, -2.834], [-4.007, 8.014, -1.417], [-4.007, 4.007, -1.417], [0.0, 8.014, -1.417], [0.0, 4.007, -1.417], [-8.014, 8.014, -1.417], [-8.014, 4.007, -1.417], [-4.007, 2.004, 0.0], [-4.007, 6.011, 0.0], [0.0, 2.004, 0.0], [-12.022, 6.011, 0.0], [-8.014, 2.004, 0.0], [-8.014, 6.011, 0.0], [-2.004, 6.011, 1.417], [-2.004, 2.004, 1.417], [-10.018, 6.011, 1.417], [-10.018, 2.004, 1.417], [-6.011, 6.011, 1.417], [-6.011, 2.004, 1.417], [-2.004, 8.014, 2.834], [-2.004, 4.007, 2.834], [-10.018, 8.014, 2.834], [-10.018, 4.007, 2.834], [-6.011, 8.014, 2.834], [-6.011, 4.007, 2.834], [0.0, 4.007, 4.25], [0.0, 8.014, 4.25], [-8.014, 4.007, 4.25], [-8.014, 8.014, 4.25], [-4.007, 4.007, 4.25], [-4.007, 8.014, 4.25], [-0.0, 6.011, 5.672], [-0.0, 2.004, 5.672], [-8.016, 6.012, 5.668], [-8.016, 2.003, 5.668], [-4.011, 6.012, 5.669], [-4.011, 2.003, 5.669], [-10.016, 2.002, 7.096], [-10.016, 6.015, 7.096], [-6.015, 6.017, 7.096], [-6.015, 2.0, 7.096], [-2.007, 6.01, 7.093], [-2.007, 2.007, 7.093], [-10.009, 4.009, 8.508], [-6.016, 4.009, 8.503], [-10.007, 0.002, 8.518], [-2.013, 4.009, 8.512], [-6.02, 0.001, 8.52], [-2.013, 0.002, 8.506], [-12.019, 4.01, 9.918], [-12.026, 0.002, 9.915], [-8.006, 4.009, 9.941], [-4.011, 0.002, 9.941], [-8.012, 0.002, 9.967], [-4.024, 4.01, 9.936], [-12.009, 6.016, 11.338], [-12.009, 2.003, 11.338], [-8.003, 5.999, 11.38], [-8.002, 2.02, 11.38], [-4.018, 6.009, 11.358], [-4.018, 2.01, 11.358], [-1.966, 2.053, 13.357], [-1.966, 5.97, 13.357], [-10.029, 6.006, 13.393], [-10.029, 2.017, 13.393], [-6.001, 6.054, 13.422], [-6.001, 1.969, 13.422], [-3.63, 0.004, 14.28], [-12.144, 0.004, 14.528], [-8.1, 0.004, 14.34], [0.009, 4.011, 14.415], [-4.095, 4.011, 14.467], [-7.974, 4.011, 14.516], [-6.123, 0.004, 15.593], [-2.065, 4.011, 15.648], [-10.0, 4.012, 15.645], [-10.101, 0.004, 15.554], [-2.101, 0.005, 17.485], [-0.027, 2.013, 16.731], [-0.027, 6.01, 16.73], [-8.099, 1.963, 16.75], [-8.098, 6.06, 16.749], [-4.058, 1.986, 16.674], [-4.058, 6.038, 16.673], [-6.045, 4.012, 17.59], [-6.055, 0.004, 17.904], [-1.81, 4.011, 18.041], [-0.157, 0.004, 18.907], [-10.26, 4.012, 18.009], [-10.056, 0.004, 17.876], [-4.021, 4.012, 18.915], [-3.982, 0.005, 18.955], [-8.056, 4.012, 18.935], [-8.063, 0.005, 19.052], [-6.047, 2.036, 19.999], [-6.047, 5.988, 19.999], [-2.076, 1.945, 20.07], [-2.077, 6.079, 20.07], [-10.065, 1.951, 20.103], [-10.065, 6.074, 20.103], [-0.061, 4.012, 20.812], [-0.057, 0.005, 21.248], [-7.883, 4.012, 21.308], [-7.743, 0.004, 21.379], [-4.237, 4.012, 21.284], [-4.366, 0.005, 21.327], [-10.107, 4.012, 22.203], [-9.98, 0.005, 22.296], [-2.036, 4.012, 22.2], [-2.155, 0.005, 22.279], [-0.065, 2.02, 23.403], [-0.065, 6.004, 23.403], [-8.147, 2.026, 23.424], [-8.147, 5.998, 23.424], [-3.993, 2.021, 23.412], [-3.993, 6.003, 23.412]]}}, {"contact_face": "(11-20)", "contact_strains_percent": [6.4, -2.7], "area_angstrom2": 96.3, "formula": "Er24Se54Si32Zn48", "electron_barrier_eV": 1.07, "hole_barrier_eV": 1.22, "interface_energy_J_per_m2": -0.69, "rough_electron_barriers_at_the_semiconductors_upper_and_lower_faces_from_the_field_in_its_middle_eV": [0.89, 1.26], "k_mesh": [4, 2, 1], "largest_force_eV_per_angstrom": 0.047, "relaxation_settled": true, "thickest_mixed_layer_angstrom": 0.0, "contact_atoms": 56, "contact_atoms_over_3.6_angstrom_from_the_semiconductors": 40, "structure_from_the_learned_potential": {"lattice_angstrom": [[8.015, 0.0, 0.0], [0.0, 12.022, 0.0], [-2.011, 4.026, 36.882]], "species": ["Si", "Si", "Si", "Si", "Si", "Si", "Si", "Si", "Si", "Si", "Er", "Er", "Er", "Er", "Er", "Er", "Se", "Se", "Se", "Se", "Se", "Se", "Zn", "Zn", "Zn", "Zn", "Zn", "Zn", "Se", "Se", "Se", "Se", "Se", "Se", "Zn", "Zn", "Zn", "Zn", "Zn", "Zn", "Se", "Se", "Se", "Se", "Se", "Se", "Zn", "Zn", "Zn", "Zn", "Zn", "Zn", "Se", "Se", "Se", "Se", "Se", "Se", "Zn", "Zn", "Zn", "Zn", "Zn", "Zn", "Se", "Se", "Se", "Se", "Se", "Se", "Zn", "Zn", "Zn", "Zn", "Zn", "Zn", "Se", "Se", "Se", "Se", "Se", "Se", "Zn", "Zn", "Zn", "Zn", "Zn", "Zn", "Se", "Se", "Se", "Se", "Se", "Se", "Zn", "Zn", "Zn", "Zn", "Zn", "Zn", "Se", "Se", "Se", "Se", "Se", "Se", "Zn", "Zn", "Zn", "Zn", "Zn", "Zn", "Se", "Se", "Se", "Se", "Se", "Se", "Er", "Er", "Er", "Er", "Er", "Er", "Si", "Si", "Si", "Si", "Si", "Si", "Si", "Si", "Si", "Si", "Si", "Si", "Er", "Er", "Er", "Er", "Er", "Er", "Si", "Si", "Si", "Si", "Si", "Si", "Si", "Si", "Si", "Si", "Er", "Er", "Er", "Er", "Er", "Er"], "cartesian_positions_angstrom": [[6.008, 12.013, -15.806], [2.003, 12.013, -15.807], [2.003, 7.912, -15.509], [2.003, 4.096, -15.507], [6.013, 7.912, -15.508], [6.012, 4.097, -15.506], [6.009, 10.038, -14.384], [6.011, 1.969, -14.386], [2.003, 10.038, -14.384], [2.006, 1.969, -14.386], [8.015, 12.015, -13.387], [4.007, 12.015, -13.378], [0.002, 3.986, -13.31], [4.006, 8.03, -13.316], [4.008, 3.983, -13.314], [8.015, 8.027, -13.311], [2.01, 6.005, -12.344], [6.005, 6.005, -12.343], [0.004, 2.015, -11.303], [0.001, 10.003, -11.302], [4.011, 2.021, -11.295], [4.008, 9.995, -11.294], [1.226, 6.014, -9.875], [6.78, 6.015, -9.875], [2.003, 2.021, -9.867], [6.015, 10.004, -9.868], [6.017, 2.021, -9.869], [2.0, 10.003, -9.867], [6.02, 4.045, -8.521], [1.996, 7.98, -8.518], [6.02, 7.979, -8.521], [1.999, 4.044, -8.52], [6.013, 12.023, -8.487], [2.006, 12.022, -8.487], [8.017, 3.987, -7.085], [4.009, 7.989, -7.106], [0.001, 8.038, -7.082], [4.009, 4.034, -7.105], [4.01, 0.001, -7.065], [0.003, 0.001, -7.071], [4.008, 2.023, -5.677], [4.007, 6.012, -5.662], [4.007, 9.999, -5.677], [-0.0, 1.998, -5.658], [-0.001, 6.012, -5.674], [-0.0, 10.025, -5.657], [6.011, 10.018, -4.25], [6.011, 2.004, -4.25], [6.011, 6.011, -4.25], [2.004, 10.018, -4.25], [2.004, 2.004, -4.25], [2.004, 6.011, -4.25], [6.011, 12.022, -2.834], [6.011, 4.007, -2.834], [6.011, 8.014, -2.834], [2.004, 12.022, -2.834], [2.004, 4.007, -2.834], [2.004, 8.014, -2.834], [0.0, 8.014, -1.417], [0.0, 0.0, -1.417], [0.0, 4.007, -1.417], [4.007, 8.014, -1.417], [4.007, 0.0, -1.417], [4.007, 4.007, -1.417], [0.0, 10.018, 0.0], [0.0, 2.004, 0.0], [0.0, 6.011, 0.0], [4.007, 10.018, 0.0], [4.007, 2.004, 0.0], [4.007, 6.011, 0.0], [2.004, 6.011, 1.417], [2.004, 10.018, 1.417], [2.004, 2.004, 1.417], [6.011, 6.011, 1.417], [6.011, 10.018, 1.417], [6.011, 2.004, 1.417], [2.004, 8.014, 2.834], [2.004, 12.022, 2.834], [2.004, 4.007, 2.834], [6.011, 8.014, 2.834], [6.011, 12.022, 2.834], [6.011, 4.007, 2.834], [4.007, 4.007, 4.25], [4.007, 8.014, 4.25], [4.007, 0.0, 4.25], [0.0, 4.007, 4.25], [0.0, 8.014, 4.25], [0.0, 0.0, 4.25], [4.005, 6.01, 5.671], [4.005, 10.018, 5.672], [4.005, 2.004, 5.671], [-0.002, 6.01, 5.671], [-0.002, 10.018, 5.672], [-0.002, 2.004, 5.671], [6.009, 2.003, 7.084], [2.002, 2.004, 7.084], [2.002, 6.009, 7.084], [6.009, 6.009, 7.084], [2.002, 10.017, 7.086], [6.009, 10.017, 7.086], [6.008, 0.0, 8.506], [2.001, 0.0, 8.505], [6.008, 8.012, 8.506], [2.001, 8.012, 8.506], [2.001, 4.006, 8.506], [6.008, 4.006, 8.506], [-0.002, 0.003, 9.917], [4.005, 0.003, 9.918], [-0.002, 8.006, 9.918], [4.005, 8.006, 9.918], [4.005, 4.004, 9.92], [-0.002, 4.004, 9.92], [3.999, 10.016, 11.335], [8.006, 10.017, 11.335], [4.0, 2.002, 11.347], [4.0, 6.007, 11.347], [8.007, 6.007, 11.347], [8.007, 2.002, 11.347], [6.004, 10.024, 13.367], [1.996, 10.024, 13.367], [1.997, 6.016, 13.385], [6.004, 6.016, 13.385], [6.004, 2.013, 13.385], [1.997, 2.013, 13.385], [4.0, 0.016, 14.366], [8.008, 0.016, 14.366], [8.007, 8.007, 14.367], [4.0, 8.007, 14.367], [4.0, 4.011, 14.378], [8.008, 4.011, 14.378], [3.997, 10.022, 15.617], [8.004, 10.022, 15.617], [3.998, 6.018, 15.696], [8.005, 6.018, 15.696], [4.0, 2.003, 15.695], [8.007, 2.003, 15.695], [1.995, 4.013, 16.715], [6.002, 4.013, 16.715], [1.996, 7.99, 16.78], [6.003, 7.99, 16.781], [1.996, 0.032, 16.78], [6.004, 0.032, 16.781], [4.0, 10.022, 17.948], [8.009, 10.022, 17.948], [3.998, 2.335, 18.072], [8.005, 2.336, 18.072], [3.999, 5.683, 18.076], [8.006, 5.682, 18.076], [3.999, 12.132, 19.004], [8.007, 12.132, 19.003], [3.999, 7.913, 19.006], [8.006, 7.913, 19.005], [1.996, 10.032, 20.137], [6.003, 10.032, 20.131], [1.995, 1.994, 20.217], [6.002, 1.994, 20.217], [1.996, 6.038, 20.219], [6.003, 6.038, 20.22]]}, "structure_relaxed_in_r2scan": {"lattice_angstrom": [[8.015, 0.0, 0.0], [0.0, 12.022, 0.0], [-2.01, 4.01, 36.622]], "species": ["Si", "Si", "Si", "Si", "Si", "Si", "Si", "Si", "Si", "Si", "Er", "Er", "Er", "Er", "Er", "Er", "Se", "Se", "Se", "Se", "Se", "Se", "Zn", "Zn", "Zn", "Zn", "Zn", "Zn", "Se", "Se", "Se", "Se", "Se", "Se", "Zn", "Zn", "Zn", "Zn", "Zn", "Zn", "Se", "Se", "Se", "Se", "Se", "Se", "Zn", "Zn", "Zn", "Zn", "Zn", "Zn", "Se", "Se", "Se", "Se", "Se", "Se", "Zn", "Zn", "Zn", "Zn", "Zn", "Zn", "Se", "Se", "Se", "Se", "Se", "Se", "Zn", "Zn", "Zn", "Zn", "Zn", "Zn", "Se", "Se", "Se", "Se", "Se", "Se", "Zn", "Zn", "Zn", "Zn", "Zn", "Zn", "Se", "Se", "Se", "Se", "Se", "Se", "Zn", "Zn", "Zn", "Zn", "Zn", "Zn", "Se", "Se", "Se", "Se", "Se", "Se", "Zn", "Zn", "Zn", "Zn", "Zn", "Zn", "Se", "Se", "Se", "Se", "Se", "Se", "Er", "Er", "Er", "Er", "Er", "Er", "Si", "Si", "Si", "Si", "Si", "Si", "Si", "Si", "Si", "Si", "Si", "Si", "Er", "Er", "Er", "Er", "Er", "Er", "Si", "Si", "Si", "Si", "Si", "Si", "Si", "Si", "Si", "Si", "Er", "Er", "Er", "Er", "Er", "Er"], "cartesian_positions_angstrom": [[6.013, 12.02, -15.811], [2.002, 12.02, -15.811], [1.999, 7.934, -15.442], [1.999, 4.083, -15.442], [6.014, 7.935, -15.442], [6.014, 4.083, -15.442], [6.012, 10.085, -14.333], [6.012, 1.932, -14.333], [2.002, 10.085, -14.333], [2.002, 1.933, -14.333], [8.014, 12.02, -13.365], [4.007, 12.02, -13.362], [-0.0, 3.979, -13.229], [4.007, 8.056, -13.254], [4.007, 3.962, -13.255], [8.014, 8.039, -13.228], [2.048, 6.009, -12.399], [5.966, 6.009, -12.399], [0.0, 1.996, -11.282], [-0.0, 10.023, -11.282], [4.007, 1.998, -11.278], [4.007, 10.021, -11.278], [1.2, 6.011, -9.922], [6.814, 6.011, -9.922], [2.003, 2.019, -9.845], [6.011, 10.002, -9.845], [6.012, 2.019, -9.845], [2.003, 10.002, -9.845], [6.005, 4.062, -8.537], [2.009, 7.96, -8.537], [6.005, 7.96, -8.536], [2.009, 4.062, -8.537], [6.012, 12.022, -8.467], [2.002, 12.022, -8.467], [8.015, 4.001, -7.113], [4.007, 7.982, -7.114], [0.0, 8.022, -7.112], [4.007, 4.04, -7.114], [4.007, 0.0, -7.048], [0.0, 0.0, -7.05], [4.007, 2.026, -5.673], [4.007, 6.011, -5.658], [4.007, 9.996, -5.673], [-0.0, 2.015, -5.662], [-0.0, 6.011, -5.674], [-0.0, 10.007, -5.662], [6.011, 10.018, -4.25], [6.011, 2.004, -4.25], [6.011, 6.011, -4.25], [2.004, 10.018, -4.25], [2.004, 2.004, -4.25], [2.004, 6.011, -4.25], [6.011, 12.022, -2.834], [6.011, 4.007, -2.834], [6.011, 8.014, -2.834], [2.004, 12.022, -2.834], [2.004, 4.007, -2.834], [2.004, 8.014, -2.834], [0.0, 8.014, -1.417], [0.0, 0.0, -1.417], [0.0, 4.007, -1.417], [4.007, 8.014, -1.417], [4.007, 0.0, -1.417], [4.007, 4.007, -1.417], [0.0, 10.018, 0.0], [0.0, 2.004, 0.0], [0.0, 6.011, 0.0], [4.007, 10.018, 0.0], [4.007, 2.004, 0.0], [4.007, 6.011, 0.0], [2.004, 6.011, 1.417], [2.004, 10.018, 1.417], [2.004, 2.004, 1.417], [6.011, 6.011, 1.417], [6.011, 10.018, 1.417], [6.011, 2.004, 1.417], [2.004, 8.014, 2.834], [2.004, 12.022, 2.834], [2.004, 4.007, 2.834], [6.011, 8.014, 2.834], [6.011, 12.022, 2.834], [6.011, 4.007, 2.834], [4.007, 4.007, 4.25], [4.007, 8.014, 4.25], [4.007, 0.0, 4.25], [0.0, 4.007, 4.25], [0.0, 8.014, 4.25], [0.0, 0.0, 4.25], [4.006, 6.01, 5.677], [4.006, 10.018, 5.676], [4.006, 2.004, 5.678], [-0.002, 6.01, 5.677], [-0.002, 10.018, 5.676], [-0.002, 2.004, 5.678], [6.009, 2.005, 7.095], [2.002, 2.005, 7.095], [2.002, 6.009, 7.095], [6.009, 6.009, 7.095], [2.002, 10.018, 7.092], [6.009, 10.018, 7.092], [6.008, -0.0, 8.517], [2.001, -0.0, 8.518], [6.008, 8.015, 8.517], [2.001, 8.015, 8.518], [2.001, 4.007, 8.525], [6.008, 4.007, 8.525], [-0.003, 0.001, 9.932], [4.004, 0.001, 9.932], [-0.003, 8.014, 9.932], [4.004, 8.014, 9.932], [4.004, 4.007, 9.943], [-0.003, 4.007, 9.943], [4.002, 10.018, 11.366], [8.009, 10.018, 11.366], [4.002, 1.998, 11.373], [4.002, 6.016, 11.373], [8.009, 6.016, 11.373], [8.009, 1.998, 11.373], [6.005, 10.02, 13.399], [1.998, 10.02, 13.398], [1.998, 6.001, 13.412], [6.005, 6.001, 13.412], [6.005, 2.015, 13.412], [1.998, 2.015, 13.412], [4.001, 0.022, 14.376], [8.008, 0.022, 14.376], [8.008, 7.995, 14.376], [4.001, 7.995, 14.376], [4.001, 4.008, 14.381], [8.008, 4.008, 14.381], [4.0, 10.02, 15.625], [8.009, 10.02, 15.625], [4.0, 6.018, 15.724], [8.008, 6.018, 15.724], [4.001, 1.998, 15.724], [8.009, 1.998, 15.724], [1.997, 4.008, 16.657], [6.004, 4.008, 16.656], [1.997, 8.025, 16.733], [6.004, 8.026, 16.732], [1.997, -0.007, 16.733], [6.004, -0.007, 16.732], [3.999, 10.02, 17.944], [8.008, 10.02, 17.944], [4.001, 2.554, 18.105], [8.008, 2.554, 18.105], [4.001, 5.463, 18.104], [8.008, 5.463, 18.104], [4.002, 12.218, 18.83], [8.006, 12.218, 18.83], [4.002, 7.821, 18.83], [8.007, 7.821, 18.83], [1.996, 10.02, 20.016], [6.004, 10.02, 20.007], [1.997, 1.944, 20.082], [6.004, 1.947, 20.08], [1.997, 6.072, 20.082], [6.004, 6.07, 20.079]]}}], "notes_on_the_results": {"notes": ["in cells 1 and 2 the two interfaces together are rich in the semiconductor's anions, as the search could choose among a face's endings and add atoms; a real contact with fewer to draw on could have another barrier", "a negative interface energy may mean that the two crystals gain by reacting, or may come from where a free chemical potential was put in its range. The barrier is that of the arrangements found, and another search could give a different one", "the search could add or remove atoms at the chemical potentials given, as if from a reservoir, and the interface energy includes what that gained; had the two crystals been their only source, with pure elements left over, the same cells would give 0.14 J/m², or less if those elements reacted in turn", "the calculated gap is 0.2 to 0.4 eV narrower than the measured one"]}, "run_times": ["structure search with the learned potential PET-MAD, 2 runs (158 to 174 atoms): 1,022 to 1,043 s each on 16 vCPUs (AMD EPYC).", "r²SCAN relaxation in our DFT code, 2 runs (158 to 174 atoms): 341 to 947 s each on 16 vCPUs (AMD EPYC).", "r²SCAN single point in our DFT code (174 atoms): 550 s on 60 vCPUs (Intel Xeon).", "r²SCAN single point in our DFT code (158 atoms): 208 s on 16 vCPUs (AMD EPYC)."]}